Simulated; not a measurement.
{"formula": "Ga4Sb3As", "space_group": "I-42m", "property": "surface energy and band edges", "of": {"face": "(1 1 0)", "terminations": ["Ga, with 2 Sb at 0.11 Å beneath it as cut", "Ga2SbAs, with Ga at 2.01 Å beneath it as cut"]}, "method": {"name": "r²SCAN+rVV10 on a slab, with HSE06 for the band edges that are marked so", "program": "dft", "known_error": "In our tests on ten faces, ionisation energies were on average 0.4 eV off in HSE06 and 0.8 in r²SCAN, and up to 1.1 and 1.7 too low (MgO), and seven faces' affinities 0.3 and 0.4 eV off on average, and up to 0.9 and 1.2; the surface energy is untested."}, "notes": ["The cut breaks 5.9 Ga–Sb (2.63 to 2.65 Å) and 2.0 Ga–As (2.47 Å) bonds per nm², for the two new faces together.", "The slab's two sides differ, so its energy and stress are their means, and any pair of numbers is in the order of the terminations.", "The slab is bare and stoichiometric. A learned potential (PET-OMat) chose its cut and starting positions, from which r²SCAN+rVV10 relaxed it, with its middle held. A reconstruction may have been missed.", "The remaining notes are on the crystal's structure and ground state.", "Without spin–orbit coupling, a narrow gap in r²SCAN+rVV10 of a compound of Sb, Te, Hg or Tl can be too wide as well as too narrow.", "With spin–orbit coupling a gap in r²SCAN+rVV10 is usually too narrow, so it needn't be nearer the real one than the gap without."], "structure": {"cell": {"a": 5.991, "c": 11.97}, "sites": [["Ga", "8i", 0.2371, 0.2371, 0.3794], ["Sb", "2a", 0, 0, 0], ["Sb", "4d", 0, 0.5, 0.25], ["As", "2b", 0, 0, 0.5]], "relaxed_in": "r²SCAN+rVV10", "starting_structure": "a calculated one from the Open Quantum Materials Database", "slab": {"atoms": 40, "thickness_A": 21.2, "surface_cell": {"a": 7.33, "b": 7.33, "gamma": 109.4}}}, "values": {"mean_surface_energy_J_per_m2": 0.71, "ionisation_energy_eV": [4.78, 4.72], "electron_affinity_eV": [4.26, 4.21], "ionisation_energy_hse06_eV": [4.92, 4.85], "electron_affinity_hse06_eV": [4.04, 3.98], "mean_tensile_surface_stress_averaged_over_directions_N_per_m": 0.5, "outer_atoms_move_out_from_slab_middle_A": [{"Ga": -0.58}, {"As": 0.17, "Sb": 0.25, "Ga": -0.44}]}, "ground_state": {"method": "r²SCAN+rVV10", "program": "dft", "energy_above_hull_meV_per_atom": 15, "magnetic_order": "none"}, "notes_on_the_results": {"notes": ["The values leave out spin–orbit coupling, which takes the crystal's gap from 0.51 to 0.32 eV, and can move both band edges."]}, "run_times": {"this_property": ["The learned potential PET-OMat, first guess at the structure, which DFT may not use (8 atoms): 6 s on 4 vCPUs (AMD EPYC).", "The learned potential PET-OMat, screening and relaxations of candidate slabs, 4 runs (at most 128 atoms): from 31 s (1 face) to 4.4 min (13 faces) on 16 vCPUs, summing to 7.5 min.", "r²SCAN+rVV10 single point, 14 runs: from 20 s (16 atoms, 90 k-points) to 81 s (40 atoms, 64 k-points, cell with vacuum) on 16 vCPUs (AMD EPYC), summing to 12 min.", "r²SCAN+rVV10 single point, 4 runs: from 10 s (8 atoms, 128 k-points) to 56 s (16 atoms, 105 k-points) on 4 vCPUs, summing to 2.1 min.", "r²SCAN+rVV10 relaxation in a fixed cell (24 atoms, 16 k-points, cell with vacuum, 4 steps): 5 s on one H100 GPU.", "r²SCAN+rVV10 relaxation in a fixed cell, 7 runs (cell with vacuum): from 62 s (40 atoms, 16 k-points, 5 steps) to 2.0 min (64 atoms, 8 k-points, 7 steps) on 16 vCPUs (AMD EPYC), summing to 12 min.", "r²SCAN+rVV10 single point with band energies, 4 runs (cell with vacuum): from 75 s (40 atoms, 16 k-points, bands at 13 k-points) to 3.5 min (64 atoms, 15 k-points, bands at 18 k-points) on 16 vCPUs (AMD EPYC), summing to 11 min.", "r²SCAN+rVV10 single point with band energies, 2 runs (8 atoms, bands at 1 k-point): 9 s (5×5×5 k-mesh) and 10 s (75 k-points) on 4 vCPUs (AMD EPYC).", "HSE06 single point with band energies (8 atoms, 75 k-points, bands at 1 k-point): 23 s on 16 vCPUs (AMD EPYC).", "HSE06 single point (24 atoms, 9 k-points, cell with vacuum): 15 min on 16 vCPUs (AMD EPYC).", "HSE06 single point, 3 runs (48 atoms, 6 k-points, cell with vacuum): 34 to 50 min each on 32 vCPUs (AMD EPYC), summing to 2.1 h.", "Together these used 84 vCPU-hours and 5 s of an H100.", "These runs were for 4 cuts of its faces together."]}}